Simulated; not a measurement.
{"formula": "CsBr", "space_group": "Pm-3m", "property": "sound speeds, the Debye temperature, and rough estimates of the thermal conductivity", "method": {"name": "Christoffel's equation for sound, starting from the crystal as relaxed in revTPSS", "program": "VASP 6.6.1", "run_in": "revTPSS", "by_quantity": ["Debye temperature, longitudinal speed of sound, transverse speed of sound: revTPSS, from the elastic constants"], "in_general": "The elastic constants, from strained cells in the ground state's own method, give the speeds and the Debye temperature. Cahill's model gives the conductivity of a glass, and Slack's formula a rough one for the crystal, with no scattering calculated and the anharmonicity guessed from Poisson's ratio. In our test on 51 measured crystals, with r²SCAN's elastic constants, Slack's was typically off by a factor of 2.6, either way. The ground state's own program gives the stresses. Our own scripts fit the elastic constants to them, and apply the published formulas."}, "values": {"longitudinal_sound_speed_of_a_polycrystal_in_km/s": 2.36, "shear_sound_speed_of_a_polycrystal_in_km/s": 1.39, "Debye_mean_of_the_sound_speeds_in_km/s": 1.54, "highest_sound_speed_in_any_direction_in_km/s": 2.53, "lowest_sound_speed_in_any_direction_in_km/s": 1.27, "acoustic_impedance_of_a_polycrystal_in_MRayl": 10.3, "Debye_temperature_from_the_elastic_constants_in_K": 133, "least_lattice_thermal_conductivity_at_300_K_by_Cahill's_model_in_W/(m_K)": 0.24, "lattice_thermal_conductivity_at_300_K_by_Slack's_formula_in_W/(m_K)": 3.0}, "structure": {"cell": {"a": 4.329}, "sites": [["Cs", "1a", 0, 0, 0], ["Br", "1b", 0.5, 0.5, 0.5]], "relaxed_in": "revTPSS", "starting_structure": "a measured one from the Crystallography Open Database"}, "notes_on_the_results": {"notes": ["Sound, from the elastic constants by VASP's revTPSS: in a polycrystal 2.36 km/s lengthwise and 1.39 in shear, from a bulk modulus of 12.9 GPa, a shear modulus of 8.5 GPa and a density of 4.35 g/cm³. Its acoustic impedance is 10.3 MRayl.", "The three waves' speeds in km/s are 2.53, 1.27 and 1.27 along a. Over all directions they range from 1.27 to 2.53.", "Debye temperature: 133 K, from a mean speed of 1.54 km/s, which is over the single crystal's directions and weights the slowest waves most.", "Cahill's model gives 0.24 W/(m K) at 300 K for the conductivity that its lattice would have as a glass, which is roughly the least that it could have.", "Slack's formula gives 3 W/(m K) at 300 K, for 2 atoms in the primitive cell and a Grüneisen parameter of 1.41, which is only guessed from Poisson's ratio, 0.23. No scattering of phonons was calculated."]}, "run_times": {"this_calculation": ["The learned potential PET-OMat, finite-difference Hessian to precondition DFT's relaxation, 2 runs (2 atoms): 1 s each on 4 vCPUs (AMD EPYC).", "VASP, revTPSS relaxation in a fixed cell for the elastic constants, 2 runs (2 atoms, 256 k-points, 1 step): 37 s each on 4 vCPUs (AMD EPYC).", "Together these used 5.1 vCPU-minutes."]}}